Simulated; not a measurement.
{"formula": "VNi3Al2", "space_group": "P4/mmm", "property": "altermagnetism and spin splitting", "method": {"name": "r²SCAN", "program": "dft", "known_error": "Its classing of a given order agreed with a second analysis for all 137 antiferromagnets in our tests, so it is as sure as the calculated order and structure."}, "notes": ["The remaining notes are on the crystal's structure and ground state.", "r²SCAN can give a metal moments that are too large, or that the real one lacks, and can choose the wrong order."], "caution": "The crystal's structure or ground state is in some doubt; see the notes after the results.", "structure": {"cell": {"a": 2.787, "c": 9.198}, "sites": [["V", "1a", 0, 0, 0], ["Ni", "1d", 0.5, 0.5, 0.5], ["Ni", "2h", 0.5, 0.5, 0.1775], ["Al", "2g", 0, 0, 0.3376]], "relaxed_in": "r²SCAN", "starting_structure": "a calculated one from the Alexandria database"}, "values": {"is_altermagnet": false, "largest_spin_moment_within_a_sphere_μB": 1.29}, "ground_state": {"method": "r²SCAN", "program": "dft", "energy_above_hull_meV_per_atom": 32, "magnetic_order": "antiferromagnetic", "kind_of_order_is_decided_in_this_method": false}, "notes_on_the_results": {"notes": ["In the calculated order, spins are parallel out to 8.81 Å, and opposed in all of the V–V pairs at 9.20 Å and in all at 9.61 Å. The real crystal's pattern can be another.", "It isn't an altermagnet, since a translation takes one spin's atoms to the other's, which makes the two spins' bands the same at every k-point. None of the orders that were searched is one.", "The remaining notes are on the crystal's structure and ground state.", "The magnetic order is undecided, since the lowest states are too close to rank with confidence."]}}